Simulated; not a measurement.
{"formula": "Hf2TiNiCu2Al3", "space_group": "Amm2", "property": "Bader charges", "method": {"name": "r²SCAN, with Bader's analysis of the density", "program": "our DFT code", "known_error": "In our tests on over 100 crystals, our DFT code's and VASP's mean charges of an element differed by 0.01 e in the median, and by about 0.3 e at most, in perchlorates, where our DFT code's match a calculation with all the electrons."}, "notes": ["A Bader charge is not an oxidation state: in a salt it's usually smaller, and in an alloy it also counts how the atoms share the space.", "Our own script averages the atoms' charges, and gives any maximum of the density on a bond between two like atoms of a non-metal or metalloid to those atoms.", "Electrons between the atoms, as in an electride, count as an atom's unless the density has a maximum there.", "The values leave out spin–orbit coupling."], "values": {"mean_charges_e": {"Hf": 1.48, "Ti": 1.36, "Ni": -3.16, "Cu": -2.37, "Al": 1.19}, "mean_basin_volumes_Å3": {"Hf": 14.7, "Ti": 11.3, "Ni": 24.5, "Cu": 22.2, "Al": 9.6}}, "structure": {"cell": {"a": 3.911, "b": 11.031, "c": 6.408}, "sites": [["Hf", "4d", 0, 0.2062, 0], ["Ti", "2a", 0, 0, 0.3823], ["Ni", "2a", 0, 0, 0.7832], ["Cu", "4e", 0.5, 0.1636, 0.2938], ["Al", "2b", 0.5, 0, 0.0382], ["Al", "4e", 0.5, 0.1214, 0.6682]], "relaxed_in": "r²SCAN", "starting_structure": "a calculated one from the Open Quantum Materials Database"}, "ground_state": {"method": "r²SCAN", "program": "our DFT code", "energy_above_hull_meV_per_atom": 19, "magnetic_order": "none"}, "run_times": {"this_property": ["Our DFT code, r²SCAN single point with Bader charges (9 atoms, 648 k-points): 68 s on 4 vCPUs (AMD EPYC)."]}}